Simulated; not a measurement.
{"formula": "CsNaMg2P2", "space_group": "P4mm", "property": "effective masses", "method": {"name": "r²SCAN+rVV10 without spin–orbit coupling or phonons, as the bare bands' conductivity masses, averaged over each edge's carriers at 300 K", "program": "The DFT code and BoltzTraP2 26.3.1", "known_error": "In our tests against HSE06 with spin–orbit coupling, r²SCAN's mean masses were 8% off for the electrons of 12 semiconductors and 13% off for the holes of nine, which were mostly too light."}, "notes": ["A carrier's mass is the harmonic mean over directions.", "The distance to the next band is the least at one k-point, among the states within 0.1 eV of the edge.", "Spin–orbit coupling splits a degenerate valence top, and can make the holes' density-of-states mass lighter.", "The remaining notes are on the crystal's structure and ground state.", "The gap in r²SCAN+rVV10 is typically 20 to 30% too narrow, by our tests."], "structure": {"cell": {"a": 4.361, "c": 8.429}, "sites": [["Cs", "1a", 0, 0, 0], ["Na", "1b", 0.5, 0.5, 0.3439], ["Mg", "2c", 0.5, 0, 0.618], ["P", "1a", 0, 0, 0.4385], ["P", "1b", 0.5, 0.5, 0.7788]], "relaxed_in": "r²SCAN+rVV10", "starting_structure": "a calculated one from the Open Quantum Materials Database"}, "values": {"electron_mass_mₑ": 0.26, "electron_masses_by_direction_mₑ": {"in the ab plane": 0.24, "along c": 0.31}, "electron_density_of_states_mass_mₑ": 0.25, "effective_density_of_conduction_states_at_300_K_per_cm3": 3.1e+18, "conduction_bottom_at": "Γ", "distance_to_the_next_conduction_band_eV": 0.94, "hole_mass_mₑ": 0.92, "hole_masses_by_direction_mₑ": {"in the ab plane": 0.65, "along c": 5.6}, "hole_density_of_states_mass_mₑ": 3.2, "effective_density_of_valence_states_at_300_K_per_cm3": 1.4e+20, "valence_top_at": "Z", "distance_to_the_next_valence_band_eV": 0.0}, "ground_state": {"method": "r²SCAN+rVV10", "program": "dft", "energy_above_hull_meV_per_atom": 46, "magnetic_order": "none"}, "notes_on_the_results": {"notes": ["Two bands meet at the valence top, to within 5 meV."]}, "run_times": {"this_property": ["r²SCAN+rVV10 single point with band energies, 2 runs (6 atoms, 64 k-points): 9 s (bands at 50 k-points) and 9 s (bands at 1 k-point) on 4 vCPUs (Intel Xeon).", "r²SCAN+rVV10 single point with band energies, 5 runs (6 atoms, 64 k-points): from 5 s to 12 s (both of those: bands at 320 k-points) on 16 vCPUs, summing to 41 s.", "BoltzTraP2, band interpolation and Boltzmann transport (6 atoms, 3 bands, 728 irreducible k-points): 19 s on 4 vCPUs (Intel Xeon).", "Together these used 13 vCPU-minutes."]}}